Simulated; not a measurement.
{"reaction": "InEt3 → InEt2 + Et", "what": "Loss of Et from triethylindium as a radical, in the gas", "ligands": {"Et": "ethyl"}, "about": "Each species is calculated as one uncharged molecule in vacuum, in its lowest form found, whatever its form in a real solid, liquid or vapour. Molecules are chosen to fill series, and some have never been made.", "series": ["Loss of Et from MEt3 as a radical, in the gas", "Loss of X from InEt2X as a radical, in the gas", "Loss of X from InX3 as a radical, in the gas", "Loss of Et from InEt2Z as a radical, in the gas", "Loss of Et from InEtZ2 as a radical, in the gas", "Loss of Et from InEtₙH₃₋ₙ as a radical, in the gas", "Loss of Et from InEtₙ as a radical, in the gas"], "method": {"program": "Our DFT code, in Gaussian basis sets, with all electrons and scalar relativity (X2C).", "structures": "Shapes, conformers and spins were searched with the learned potential OrbMol-v2. The lowest few of each spin were then relaxed in PBE0-D3(BJ), which also gave the harmonic vibrations. That used x2c-TZVPPall on C and H, and the energies' basis on other atoms.", "energies": "Single points on those structures, each with a search for lower electronic states, in x2c-TZVPPall (quadruple zeta from K on) with added diffuse functions, and with no counterpoise correction. Open shells are unrestricted, and so is a singlet where that lowers it. Each species has the spin that is lowest in ωB97M-V, which is the main method. ωB97M(2) is a double hybrid.", "CCSD(T)": "On restricted Hartree–Fock orbitals, in x2c-TZVPPall, plus MP2's change on going to x2c-QZVPPall with added diffuse functions. Hf to Hg instead have cc-pwCVTZ-PP and cc-pwCVQZ-PP, with core potentials. The valence is correlated, with any shells just under it, and the rest is frozen. It isn't extrapolated to a complete basis.", "ωB97M-V in PySCF": "A repeat in a second code, PySCF, on the same structures, in def2-TZVPPD, which has core potentials beyond Kr and otherwise no relativity.", "thermal_terms": "An ideal gas at 1 bar, of rigid rotors with PBE0-D3(BJ)'s unscaled harmonic vibrations. The entropy of modes under about 100 cm⁻¹ is damped by Grimme's formula. Only one conformer counts, so entropies and free energies of floppy molecules are rough. All the methods share these terms, and the spin–orbit shift.", "charges_and_bond_orders": "Intrinsic charges and spin populations come from our DFT code's own form of intrinsic atomic orbitals, and bond orders are Wiberg–Mayer indices in similar orbitals.", "spin_orbit_coupling": "Its shift is that of self-consistent two-component PBE0, in a triple-zeta basis with spin–orbit core potentials on heavy atoms. A light degenerate radical has its first-order lowering instead, and a free F, Cl or Br atom has its hydride's shift plus that lowering (an atom's from our DFT code's built-in PBE atom)."}, "check_against_measurements": "This reaction counts as unchecked, as the check had too few cases like it. On 36 measured main-group bond enthalpies (nearly all to H, halogens or alkyls, and none of them to Ga or In), ωB97M-V is off by a mean of 10 kJ/mol (3.1%), and passes the marks that were set beforehand.", "check_of_the_search": "Of 139 random reactions that were searched again, with 2.5 times the effort and other random starts, 0 of 263 species and 2 of 32 saddles came out over 4 kJ/mol lower. The largest fall in a barrier was 41 kJ/mol (13%). The reaction enthalpies moved by a mean of 0.1 kJ/mol (0.04%). That leaves out 1 whose repeat hadn't ended.", "products_less_reactants": {"enthalpy_at_298_K_kJ_per_mol": {"ωB97M-V": 242.4, "PBE0-D3(BJ)": 226.5, "r²SCAN-D4": 208.2, "ωB97M(2)": 244.6, "CCSD(T)": 241.6, "ωB97M-V in PySCF": 241.9}, "agreement": "The 6 values agree on its sign. They span 36 kJ/mol, or 15% of ωB97M-V's.", "its_parts_kJ_per_mol": {"ωB97M-V electronic energy": 255.0, "spin–orbit shift": 0.0, "PBE0-D3(BJ) zero-point energy": -15.2, "heating to 298 K": 2.6}, "PBE0-D3(BJ)_entropy_at_298_K_J_per_mol_K": 189, "ωB97M-V_Gibbs_energy_at_1_bar_kJ_per_mol": {"298 K": 186, "500 K": 146, "700 K": 105}, "D3(BJ)_dispersion's_part_of_PBE0's_value_kJ_per_mol": 8.3}, "the_broken_bond_in_PBE0-D3(BJ)": {"ligand": "Et", "distances_Å": {"In–C": 2.179}, "bond_order": 0.83, "relaxed_force_constant_N_per_m": 174, "ligand's_intrinsic_charge_e": -0.31, "ligand's_Bader_charge_e": -0.4, "electronic_energy_to_part_the_unrelaxed_fragments_kJ_per_mol": 276, "their_relaxation_afterwards_kJ_per_mol": {"the rest": -2, "the ligand": -35}}, "ceilings_on_the_rate": {"method": "A rough ceiling, as no path was searched: the equilibrium constant, times the rate at which the two products would rejoin if every collision of hard spheres 5 Å across did so, and at most kT/h. A barrier to rejoining, a change of spin or the need to line up makes the real rate lower, perhaps by powers of ten. It's the forward rate alone, in the high-pressure limit, so a small molecule at a reactor's pressure can be far slower, and a surface far faster. The rates aren't checked against measurements, and an error of 10 kJ/mol changes one 8-fold at 300 °C. The methods share their entropies, whose error can be tenfold too, and isn't in the spread.", "200 °C": {"log10_of_the_rate_per_s": {"ωB97M-V": -6.8, "PBE0-D3(BJ)": -5.0, "r²SCAN-D4": -3.0, "ωB97M(2)": -7.0, "CCSD(T)": -6.7}, "spread_across_methods_in_powers_of_ten": 4.0, "in_ωB97M-V": {"set_by": "the products' parting", "ΔH_kJ_per_mol": 242, "log10_of_the_prefactor_of_exp(−ΔH/RT)_per_s": 19.9}}, "300 °C": {"log10_of_the_rate_per_s": {"ωB97M-V": -2.1, "PBE0-D3(BJ)": -0.6, "r²SCAN-D4": 1.0, "ωB97M(2)": -2.3, "CCSD(T)": -2.0}, "spread_across_methods_in_powers_of_ten": 3.3, "in_ωB97M-V": {"set_by": "the products' parting", "ΔH_kJ_per_mol": 241, "log10_of_the_prefactor_of_exp(−ΔH/RT)_per_s": 19.9}}, "400 °C": {"log10_of_the_rate_per_s": {"ωB97M-V": 1.2, "PBE0-D3(BJ)": 2.4, "r²SCAN-D4": 3.9, "ωB97M(2)": 1.0, "CCSD(T)": 1.3}, "spread_across_methods_in_powers_of_ten": 2.8, "in_ωB97M-V": {"set_by": "the products' parting", "ΔH_kJ_per_mol": 240, "log10_of_the_prefactor_of_exp(−ΔH/RT)_per_s": 19.8}}}, "species": [{"species": "InEt3", "name": "triethylindium", "formula": "C6H15In", "spin": "singlet", "starts_relaxed": {"by the learned potential": 32, "by DFT, until clearly higher": 3}, "in_PBE0-D3(BJ)": {"bonds_to_the_centre": [{"ligand": "Et", "count": 3, "distances_Å": {"In–C": 2.179}, "bond_order": 0.83, "relaxed_force_constant_N_per_m": 174, "ligand's_intrinsic_charge_e": -0.31}], "angles_degrees": {"C–In–C": [120]}, "centre's_charge_e": {"intrinsic": 0.94, "Bader": 1.2}, "dipole_moment_D": 0.06, "highest_filled_level_eV": -6.42, "orbital_gap_eV": 5.51, "zero_point_energy_kJ_per_mol": 505.0, "entropy_at_298_K_J_per_mol_K": 463, "strongest_harmonic_infrared_bands_[cm⁻¹,km/mol]": [[484, 91], [3023, 200], [3037, 52], [3084, 103], [3106, 122]], "atoms_Å": "In 0.000 0.000 0.000; C -1.177 2.696 1.109; C 0.153 2.005 0.838; H -1.796 2.124 1.804; H -1.046 3.693 1.542; H -1.763 2.819 0.195; H 0.740 1.920 1.759; H 0.771 2.600 0.158; C -1.951 -2.257 -0.988; C -1.944 -0.967 -0.178; H -2.946 -2.712 -1.033; H -1.630 -2.090 -2.019; H -1.274 -3.004 -0.567; H -2.639 -0.236 -0.601; H -2.301 -1.150 0.841; C 3.069 -0.205 -0.645; C 1.798 -1.044 -0.652; H 3.945 -0.779 -0.968; H 2.990 0.657 -1.312; H 3.292 0.187 0.350; H 1.909 -1.920 -0.004; H 1.600 -1.446 -1.650"}}, {"species": "InEt2", "name": "diethylindium", "formula": "C4H10In", "spin": "doublet", "⟨S²⟩_in_ωB97M-V": 0.755, "starts_relaxed": {"by the learned potential": 32, "by DFT, until clearly higher": 3}, "in_PBE0-D3(BJ)": {"bonds_to_the_centre": [{"ligand": "Et", "count": 2, "distances_Å": {"In–C": 2.22}, "bond_order": 0.84, "relaxed_force_constant_N_per_m": 139, "ligand's_intrinsic_charge_e": -0.28}], "angles_degrees": {"C–In–C": [116]}, "centre's_charge_e": {"intrinsic": 0.57, "Bader": 0.73}, "centre's_intrinsic_spin_population": 0.69, "dipole_moment_D": 0.46, "highest_filled_level_eV": -4.77, "orbital_gap_eV": 2.58, "zero_point_energy_kJ_per_mol": 333.9, "entropy_at_298_K_J_per_mol_K": 397, "strongest_harmonic_infrared_bands_[cm⁻¹,km/mol]": [[446, 33], [1142, 68], [3020, 120], [3077, 38], [3112, 76]], "atoms_Å": "In 0.000 0.000 0.000; C 3.115 -0.315 -0.135; C 2.018 -0.167 0.909; H 4.109 -0.371 0.322; H 2.990 -1.222 -0.733; H 3.131 0.525 -0.833; H 2.156 0.733 1.514; H 2.000 -1.010 1.603; C -1.448 0.367 -2.835; C -0.073 0.324 -2.194; H -2.064 1.166 -2.418; H -1.994 -0.566 -2.683; H -1.390 0.534 -3.916; H 0.545 -0.474 -2.616; H 0.475 1.259 -2.354"}}, {"species": "Et", "name": "ethyl radical", "formula": "C2H5", "smiles": "[CH2]C", "spin": "doublet", "⟨S²⟩_in_ωB97M-V": 0.753}], "run_times": ["search over shapes, conformers and spins, with the learned potential OrbMol-v2, 3 runs (7 to 22 atoms): 14 to 313 s each on 4 vCPUs (AMD EPYC, Intel Xeon).", "PBE0-D3(BJ) relaxations and vibrations, in our DFT code, 2 runs (15 to 22 atoms): 145 to 165 s each on 8 vCPUs (AMD EPYC).", "single points in four functionals, with PBE0's charges and bond orders, in our DFT code, 2 runs (15 to 22 atoms): 72 to 92 s each on 8 vCPUs (AMD EPYC).", "PBE0-D3(BJ) relaxations and vibrations, in our DFT code (7 atoms): 20 s on 4 vCPUs (AMD EPYC).", "single points in four functionals, with PBE0's charges and bond orders, in our DFT code (7 atoms): 19 s on 4 vCPUs (AMD EPYC).", "PBE0 single points without and with spin–orbit coupling, in our DFT code (22 atoms): 8 s on 8 vCPUs (AMD EPYC).", "CCSD(T) in a triple-zeta basis, and MP2 in a quadruple-zeta one, in our DFT code (22 atoms): 199 s on 32 vCPUs (AMD EPYC).", "PBE0 single points without and with spin–orbit coupling, in our DFT code, 2 runs (7 to 15 atoms): 6 to 56 s each on 4 vCPUs (AMD EPYC).", "CCSD(T) in a triple-zeta basis, and MP2 in a quadruple-zeta one, in our DFT code (15 atoms): 305 s on 16 vCPUs (AMD EPYC).", "CCSD(T) in a triple-zeta basis, and MP2 in a quadruple-zeta one, in our DFT code (7 atoms): 9 s on 4 vCPUs (AMD EPYC).", "PBE0-D3(BJ) single points of the two unrelaxed fragments, in our DFT code (15 atoms): 6 s on 8 vCPUs (AMD EPYC)."]}